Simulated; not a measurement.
{"fragment": "Br", "formula": "Br", "covered_by": "N*, 14 in the cell, or 12.1 a nm²", "face": "Al₃Sc(111)", "about": "Part of a network of reactions for the thermal atomic layer deposition of Al3Sc on itself. The slab was cut from the crystal at rev-vdW-DF2's lattice (a = 4.094 Å), and is 7.3 Å thick, with its lowest 50% of atoms held and Al and Sc outermost. In rev-vdW-DF2 it had the lowest surface energy of 9 endings of 5 low-index faces that aren't polar, each in its smallest cell, at chemical potentials midway between those of the film's equilibria with its two neighbouring solids. In rev-vdW-DF2's tests of this slab with Cl, CO and an adatom, a finer k-mesh than the energies' moved an energy of adsorption by up to 0.03 eV (2.3%), a wider cell (where the site was the same) by 0.04 eV (2.8%), and more held layers by 0.11 eV (7.6%), where the percentages are of those energies' mean size.", "method": "Plane-wave PAW DFT in our DFT code. rev-vdW-DF2 made the structures and vibrations, from starts that learned potentials proposed, and r²SCAN+rVV10, optB88-vdW and RPBE are single points on those structures. optB88-vdW is close kin to rev-vdW-DF2, so their agreement shows little. RPBE has no dispersion, so it binds large fragments too weakly, to the slab and to each other. A star marks what is adsorbed. Energies are electronic, with no zero-point energy unless they say so. PET-MAD ran with D3 dispersion. The slab is Al48Sc16, with its lowest 32 atoms held, in a cell of 1.16 nm² by 25 Å, with a dipole correction. Its k-mesh is 2×2 shifted for structures and 3×3 shifted for energies, which are extrapolated from a Gaussian smearing of 0.2 eV. Each energy had a search for lower electronic states. rev-vdW-DF2's also tested for a magnet, and the other methods have spin only where it found one. In a bond or a structure the slab's atoms are marked (s) and the layer's (l), and z is from the slab's highest atom under the layer alone. Atoms count as bonded within 1.22 times the sum of their covalent radii plus 0.1 Å, and hollows of different stacking aren't told apart. Wavenumbers are with the slab held still, so by the reduced mass the stretch of a bond to one of its atoms is too low, by up to about half where that atom is much the lighter. The layer is held still too, so the stretch of a heavy atom's bond to one of its light atoms can be several times too low. The layer's copies are spectators, and whatever the equation names is added to them. Every structure has that same count, which stay whole on the slab but are arranged anew, and its energy is taken against the layer alone, as its own search arranged it, which needn't be the lowest way. What is added can squeeze the spectators into the rest of a small cell, which can cost more than on a wide face at this coverage. Only a metal atom that is added, bare or in a complex, may bond to spectators, and not if one of its ligands is their like. Any other bond to one counts as another species, and so as another step. Whether such a layer would form, or last at a process's temperature, isn't tested here.", "the_layer_alone_in_rev-vdW-DF2": {"copies_by_their_bonds": {"N to 2 Al and 1 Sc": 7, "N to 3 Al and 1 Sc": 4, "N to 3 Al and 2 Sc": 2, "N to 3 Al": 1}, "copies_under_a_slab_atom": 6, "it_rebuilds_the_face": "It moves atoms of the slab by up to about 1.8 Å."}, "known_errors": ["Against 9 binding energies of H, O and small molecules on Ru, Rh and Ir, derived from measurements, the mean absolute error was 0.33 eV (29% of the mean size) in rev-vdW-DF2, 0.49 (43%) in r²SCAN+rVV10, 0.33 (29%) in optB88-vdW and 0.29 (25%) in RPBE. In rev-vdW-DF2, all of them were too strong. RPBE's error is mostly that of NH₃ and two alkanes, which it binds too weakly or not at all. In rev-vdW-DF2, 7 differences between them of over 0.2 eV (0.61 on average) were 25% off, and 100% had the right sign. So rev-vdW-DF2 missed our pass mark (0.2 eV and 25%, with differences under 50% off and 85% right in sign). Trends between faces are barely tested. No measured case had a halogen, a precursor or a large ligand, or was on Mo or a compound.", "That check is of clean faces. Among spectators only two values were checked, water's binding among O on Ru and CO's barrier to burning among O on Rh (with 0.44 of a layer, against the measured 0.5), and the mean absolute error was 0.18 eV (20% of the mean size) in rev-vdW-DF2, 0.33 (37%) in r²SCAN+rVV10, 0.18 (21%) in optB88-vdW and 0.27 (30%) in RPBE. These are too few for a pass.", "A lower arrangement may exist. A fragment that is no step's reactant has seldom had such a start.", "Of 161 random states and tops on covered faces, a search twice as long from another seed found one lower by over 0.1 eV for 29 (18%), by 1.12 eV at most, and only a higher one for 25. It found one for 1 of the 2 that had none.", "In 14 random cases with no spin in the narrower cells, VASP's r²SCAN+rVV10 gave the saddles' heights over their two ends within 0.008 eV of this program's on average (1.0% of their mean size), and 0.04 eV at worst."], "search": "The learned potential PET-MAD relaxed 64 starts, and then 32 changes to the lowest. Some were set aside, as two spectators came within bonding distance (3 starts); one of the slab's atoms left its site (1 start). Another learned potential relaxed the lowest again. DFT relaxed 5 of the proposed structures.", "reaction": "Br(g) → Br*", "its_energy_eV": {"covered": {"rev-vdW-DF2": -4.19, "r²SCAN+rVV10": -4.32, "optB88-vdW": -4.24, "RPBE": -3.76, "range": "0.56 eV, 14% of their mean size (0.13 eV without RPBE)", "signs": "agree"}, "clean": {"rev-vdW-DF2": -3.55, "r²SCAN+rVV10": -3.62, "optB88-vdW": -3.55, "RPBE": -3.03}}, "rise_from_the_clean_face_eV": {"rev-vdW-DF2": -0.64, "r²SCAN+rVV10": -0.7, "optB88-vdW": -0.69, "RPBE": -0.73, "range": "0.09 eV, 13% of their mean size (0.06 eV without RPBE)", "signs": "agree"}, "in_rev-vdW-DF2": {"bonded": "Br to 2 Al", "bonded_on_the_clean_face": "Br to 2 Al and 1 Sc", "bonds_to_the_slab_Å": {"Br1–Al(s)": [2.53, 2.55]}, "bader_charge_e": -0.8, "work_function_eV": {"the_layer_alone": 4.07, "with_it": 4.38}, "wavenumbers_cm-1": "56 82 160", "to_the_nearest_spectators_Å": ["Br1–N(l) 3.15", "Br1–N(l) 3.64", "Br1–N(l) 3.79"], "structure_Å": "Br1 0.00 0.00 1.42; Al(s) -1.00 -0.08 -0.91; Al(s) 1.96 0.22 -0.20; N(l) 0.72 -0.44 -1.62; N(l) 2.25 2.07 -0.55; N(l) -0.73 -3.12 -0.61"}, "notes_on_the_results": {"doubts": ["Br*, with the layer, moves an atom of the slab by about 1.6 Å, so it doesn't simply lie on the face as that was cut.", "In rev-vdW-DF2 1 of 5 starts of Br* didn't stay as they were. The lowest of those moved an atom of the surface by 2.4 Å, 0.54 eV above the given state."]}, "run_times": ["a search for a fragment's layers with the learned potential PET-MAD (84 atoms): 2,096 s on 16 vCPUs (AMD EPYC).", "anneals by molecular dynamics, and relaxations with a learned potential, and not DFT (78 atoms): 78 s on one shared H100.", "relaxations with a learned potential, and not DFT, 2 runs (78 to 79 atoms): 1 to 2 s each on one shared H100.", "rev-vdW-DF2 relaxation of a slab in our DFT code, 10 runs (78 to 79 atoms): 49 to 201 s each on 16 vCPUs (AMD EPYC, Intel Xeon).", "rev-vdW-DF2 single point on a slab in our DFT code, with a search for lower electronic states, 7 runs (78 to 79 atoms): 13 to 393 s each on 16 vCPUs (AMD EPYC, Intel Xeon).", "a search for a fragment's poses with the learned potential PET-MAD (65 atoms): 57 s on 16 vCPUs (AMD EPYC).", "a search for a fragment's poses among spectators with the learned potential PET-MAD (79 atoms): 273 s on 16 vCPUs (AMD EPYC).", "r²SCAN+rVV10 single point on a slab in our DFT code, with a search for lower electronic states, 3 runs (78 to 79 atoms): 69 to 387 s each on 16 vCPUs (AMD EPYC, Intel Xeon).", "optB88-vdW single point on a slab in our DFT code, with a search for lower electronic states, 3 runs (78 to 79 atoms): 42 to 88 s each on 16 vCPUs (AMD EPYC, Intel Xeon).", "RPBE single point on a slab in our DFT code, with a search for lower electronic states, 3 runs (78 to 79 atoms): 22 to 46 s each on 16 vCPUs (AMD EPYC, Intel Xeon).", "rev-vdW-DF2 force constants of an adsorbate by finite differences in our DFT code (79 atoms): 48 s on 16 vCPUs (AMD EPYC)."]}